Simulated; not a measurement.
{"formula": "Ni2GaSe2S", "space_group": "Cc", "property": "altermagnetism and spin splitting", "method": {"name": "r²SCAN", "program": "The DFT code and BoltzTraP2 26.3.1", "known_error": "Its classing of a given order agreed with a second analysis for all 137 antiferromagnets in our tests, and r²SCAN overstated the largest splitting by 40% in the one metal that we set against photoemission (Yang et al., arXiv:2405.12575)."}, "notes": ["The remaining notes are on the crystal's structure and ground state.", "r²SCAN can give a metal moments that are too large, or that the real one lacks, and can choose the wrong order."], "caution": "The crystal's structure or ground state is in some doubt; see the notes after the results.", "values": {"is_altermagnet": true, "largest_spin_moment_within_a_sphere_μB": 1.05, "wave_type": "d", "mean_splitting_in_the_top_1_eV_of_filled_states_eV": 0.032, "mean_splitting_in_the_bottom_1_eV_of_empty_states_eV": 0.029, "largest_splitting_in_those_filled_states_eV": 0.17, "largest_spin_polarisation_of_a_current_percent": 25, "is_clearly_below_other_sorts_of_order": false, "best_other_order_less_best_altermagnet_meV_per_magnetic_atom": 3.6}, "structure": {"cell": {"a": 6.968, "b": 11.283, "c": 6.484, "beta": 112.04}, "sites": [["Ni", "4a", 0, 0.0624, 0], ["Ni", "4a", 0.0167, 0.2248, 0.5195], ["Ga", "4a", 0.0077, 0.4118, 0.0106], ["Se", "4a", 0.3703, 0.0926, 0.1054], ["Se", "4a", 0.375, 0.2628, 0.623], ["S", "4a", 0.3606, 0.4187, 0.1262]], "relaxed_in": "r²SCAN", "starting_structure": "a calculated one from the Open Quantum Materials Database"}, "ground_state": {"method": "r²SCAN", "program": "dft", "energy_above_hull_meV_per_atom": 71, "magnetic_order": "antiferromagnetic"}, "notes_on_the_results": {"notes": ["In the calculated order, spins are parallel out to 3.24 Å, and opposed in all of the Ni1–Ni1 pairs at 3.54 Å and in all of the Ni1–Ni2 pairs at 3.65 Å. An element's sites are numbered as they come in the structure. The real crystal's pattern can be another.", "It is an altermagnet, of d-wave type. No translation or inversion takes one spin's atoms to the other's, but a glide reflection does. So the two spins' bands are split, with a sign that changes across two surfaces through Γ. Of the orders that were searched, the best that isn't an altermagnet lies 13 meV per Ni higher. That compares the best order of each sort on the structure and k-points of the search's rougher runs, and so leaves out what each gains by relaxing. An order that alternates from cell to cell is no altermagnet. For each of the 5 distinct ways to double the cell, the one that is most like this order was also run, with no atom moved from this order's own relaxed structure. The lowest of those, which alternates across the (1 1 −1) planes, lies within 4 meV per Ni of it, which is too close to rank. The energy that is given for the best other order counts the lowest of the doubled cells too.", "The splittings leave out spin–orbit coupling, and are between each band and the same band of the other spin at its k-point. A mean splitting is over a mesh of 1,009 k-points that is skewed to keep off the planes where symmetry allows no splitting. The largest splitting found in the top 1 eV of the filled states is 0.17 eV, between −1.15 and −0.98 eV from the Fermi level, at a point near k = (0.22, 0.8, 0). Bands are paired in order of energy, which understates a splitting where they cross. By BoltzTraP2, at 300 K and with one relaxation time for both spins, a current is polarised by up to 25%, one way roughly along [3 2 −2] and the other way roughly along [3 −2 −2]. Here k is in the reciprocal axes of the conventional cell.", "The remaining notes are on the crystal's structure and ground state.", "The ground state's bands, in r²SCAN, touch or overlap only slightly, and that functional can close a real gap."]}, "run_times": {"this_property": ["r²SCAN single point with band energies (12 atoms, 448 k-points, bands at 504 k-points, spin-polarised): 2.7 min on 16 vCPUs (AMD EPYC).", "BoltzTraP2, band interpolation and Boltzmann transport for one spin (12 atoms, 5 bands, 452 irreducible k-points): 4 s on 16 vCPUs (AMD EPYC).", "r²SCAN single point, 6 runs (spin-polarised): from 46 s (12 atoms, 192 k-points) to 2.4 min (24 atoms, 96 k-points) on 16 vCPUs (AMD EPYC), summing to 9.9 min.", "Together these used 3.4 vCPU-hours."]}}